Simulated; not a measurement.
{"formula": "Al7BN8", "space_group": "Cm", "property": "electronic permittivity and Born charges", "method": {"name": "HSE06 perturbation theory, with the ions held, on the structure from r²SCAN", "program": "dft", "known_error": "In our tests of HSE06 on 19 crystals without moments, the electronic permittivity was typically 2% from the measured one, and at worst 35% too low."}, "notes": ["The indices and the reflectance, at normal incidence, hold well below the gap and above the vibrations, and the polarisability is by Clausius and Mossotti's relation. A single permittivity is a mean over directions, and the single index and the reflectance follow from the mean electronic permittivity. The principal indices are listed lowest first, and the birefringence is their spread.", "Tensors have x along a and y in the plane of a and b, and a Born tensor is that of the atom at its site's listed position, with a row for each direction of the field. An element's sites are numbered in the structure's order.", "The structure's stability wasn't tested in HSE06.", "The remaining notes are on the crystal's structure and ground state.", "The gap in r²SCAN is typically 20 to 30% too narrow, by our tests."], "structure": {"cell": {"a": 9.765, "b": 6.091, "c": 7.182, "beta": 132.7}, "sites": [["Al", "2a", 0, 0, 0], ["Al", "2a", 0.0951, 0, 0.6771], ["Al", "2a", 0.5158, 0, 0.004], ["Al", "4b", 0.2637, 0.2519, 0.5113], ["Al", "4b", 0.3422, 0.2446, 0.1726], ["B", "2a", 0.5887, 0, 0.6741], ["N", "2a", 0.3235, 0, 0.0039], ["N", "2a", 0.4203, 0, 0.6709], ["N", "2a", 0.7938, 0, 0.9766], ["N", "2a", 0.9055, 0, 0.6749], ["N", "4b", 0.0727, 0.2707, 0.5221], ["N", "4b", 0.1504, 0.2458, 0.1743]], "relaxed_in": "r²SCAN", "starting_structure": "an ordered model of a disordered alloy, made by putting other elements into a structure from the Materials Project or the Crystallography Open Database and relaxing it with the learned potential PET-OMat"}, "values": {"electronic_permittivity": 4.27, "refractive_index": 2.07, "principal_refractive_indices": [2.053, 2.059, 2.088], "birefringence": 0.035, "reflectance_below_the_gap": 0.121, "electronic_polarisability_Å3_per_formula_unit": 19.5, "electronic_permittivity_tensor": [[4.36, 0, 0], [0, 4.24, 0], [0, 0, 4.22]], "born_charges_e": [{"site": "Al1", "mean": 2.57, "tensor": [[2.67, 0, 0.08], [0, 2.54, 0], [0.12, 0, 2.5]]}, {"site": "Al2", "mean": 2.52, "tensor": [[2.53, 0, 0.09], [0, 2.64, 0], [0.08, 0, 2.4]]}, {"site": "Al3", "mean": 2.6, "tensor": [[2.78, 0, -0.09], [0, 2.54, 0], [-0.06, 0, 2.46]]}, {"site": "Al4", "mean": 2.59, "tensor": [[2.73, -0.13, 0], [-0.14, 2.48, 0.02], [-0.03, 0.01, 2.55]]}, {"site": "Al5", "mean": 2.6, "tensor": [[2.73, -0.09, -0.02], [-0.06, 2.47, -0.09], [-0.04, -0.08, 2.61]]}, {"site": "B", "mean": 2.43, "tensor": [[2.36, 0, -0.06], [0, 2.5, 0], [-0.02, 0, 2.43]]}, {"site": "N1", "mean": -2.58, "tensor": [[-2.68, 0, 0.02], [0, -2.52, 0], [0, 0, -2.53]]}, {"site": "N2", "mean": -2.52, "tensor": [[-3.05, 0, 0.01], [0, -2.28, 0], [-0.01, 0, -2.24]]}, {"site": "N3", "mean": -2.57, "tensor": [[-2.54, 0, -0.2], [0, -2.29, 0], [-0.21, 0, -2.88]]}, {"site": "N4", "mean": -2.54, "tensor": [[-2.62, 0, 0.03], [0, -2.52, 0], [0, 0, -2.49]]}, {"site": "N5", "mean": -2.55, "tensor": [[-2.48, 0.2, 0.1], [0.21, -2.74, -0.26], [0.11, -0.24, -2.42]]}, {"site": "N6", "mean": -2.6, "tensor": [[-2.71, -0.02, -0.02], [-0.01, -2.52, -0.02], [0.01, -0.01, -2.56]]}]}, "ground_state": {"method": "r²SCAN", "program": "dft", "energy_above_hull_meV_per_atom": 136, "magnetic_order": "none"}, "run_times": {"this_property": ["HSE06 single point (16 atoms, 16 k-points): 6 s on 16 vCPUs (AMD EPYC).", "HSE06 DFPT permittivity and Born charges with their ground state, 2 runs (16 atoms): 5.8 min (16 k-points) and 12 min (4×4×4 k-mesh, 4×4×4 k-mesh for the field's response in a reduced basis, 2×2×2 k-mesh for the exact exchange in that response) on 16 vCPUs.", "Together these used 4.7 vCPU-hours."]}}